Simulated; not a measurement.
{"formula": "Ba2CuTeO6", "space_group": "P-1", "property": "relaxed structure and ground state", "method": {"name": "r²SCAN0", "program": "dft", "in_general": "The crystal is relaxed with density functional theory in a plane-wave PAW code, using r²SCAN0, a hybrid of r²SCAN with a quarter of exact exchange, with spin. DFT starts from a learned potential's guess (PET-MAD or PET-OMat) where that lies near the starting structure, and from the starting structure too where the guess goes far. A few collinear magnetic orders are tried wherever a moment survives, and the relaxation keeps the starting symmetry unless such an order lowers it. All this is at 0 K, for perfectly ordered crystals, without zero-point energy, spin–orbit coupling, a Hubbard U or long-range dispersion forces. Here r²SCAN relaxes each crystal first and searches its magnetic orders. r²SCAN0 then relaxes it again on a coarser k-mesh, and its energy is corrected to the usual mesh by the change that r²SCAN shows between the two. In HSE06, where we tested it, that leaves an error of about 2 meV per atom in an insulator, and up to 20 in a metal. Where both functionals give a crystal no moments and a gap of over 0.15 eV, and r²SCAN shows that the coarser mesh displaces its structure, that is corrected in the same way."}, "structure": {"cell": {"a": 5.693, "b": 5.842, "c": 10.049, "alpha": 74.1, "beta": 89.17, "gamma": 60.94}, "sites": [["Ba", "2i", 0.128, 0.7407, 0.3791], ["Ba", "2i", 0.2893, 0.4346, 0.8497], ["Cu", "2i", 0.3987, 0.1866, 0.2146], ["Te", "1a", 0, 0, 0], ["Te", "1f", 0.5, 0, 0.5], ["O", "2i", 0.1636, 0.6395, 0.1254], ["O", "2i", 0.1683, 0.2029, 0.3739], ["O", "2i", 0.1699, 0.0984, 0.12], ["O", "2i", 0.3137, 0.8895, 0.9042], ["O", "2i", 0.3713, 0.2686, 0.5962], ["O", "2i", 0.3796, 0.7946, 0.6373]], "relaxed_in": "r²SCAN0", "starting_structure": "a calculated one from the Open Quantum Materials Database", "before_relaxation": {"space_group": "C2/m", "cell": {"a": 10.242, "b": 5.714, "c": 10.159, "beta": 108.12}, "sites": [["Ba", "4i", 0.1287, 0, 0.3735], ["Ba", "4i", 0.2848, 0, 0.8555], ["Cu", "4i", 0.4066, 0, 0.2169], ["Te", "2a", 0, 0, 0], ["Te", "2d", 0, 0.5, 0.5], ["O", "4i", 0.1859, 0, 0.1251], ["O", "4i", 0.3626, 0, 0.5949], ["O", "8j", 0.0502, 0.2431, 0.8876], ["O", "8j", 0.1046, 0.2678, 0.6326]]}}, "values": {"volume_Å3_per_atom": 13.91, "density_g_per_cm3": 6.71, "formation_energy_eV_per_atom": -2.058, "band_gap_eV": 4.93, "least_direct_gap_eV": 5.01, "magnetic_order": "antiferromagnetic", "net_spin_moment_μB_per_formula_unit": 0.0, "largest_atomic_spin_moment_μB": 0.79}, "notes_on_the_results": {"notes": ["Relaxed Ba₂CuTeO₆: space group P-1, 20 atoms in the primitive cell, 13.91 Å³ per atom, 6.71 g/cm³", "The crystal began in space group C2/m with 20 atoms in the primitive cell, and lost some of that symmetry.", "Neighbours: Ba1 and Ba2 have 12 O at 2.71 to 3.26 Å. Cu has 6 O (5 at 1.96 to 2.21 and 1 at 2.51 Å) [CuO₆ octahedron, uneven bonds, angles 71 to 99°]. Te1 and Te2 have 6 O at 1.89 to 1.92 Å [TeO₆ octahedron, angles 85 to 95°]. O1, O2 and O6 have 1 Te at 1.89 to 1.92 Å, 1 Cu at 2.02 to 2.21 Å (Te–O–Cu 87 to 163°) and 4 Ba at 2.75 to 3.25 Å. O3 and O4 have 1 Te at 1.92 Å, 1 Cu at 1.96 Å (Te–O–Cu 168 to 173°) and 4 Ba at 2.81 to 3.26 Å. O5 has 1 Te at 1.90 Å, 1 Cu at 2.51 Å and 4 Ba at 2.71 to 2.92 Å. The shortest Cu–Te distance is 2.73 Å, Ba–Cu 3.39 Å, Ba–Te 3.49 Å and Ba–Ba 3.89 Å.", "DFT ends in this structure both from the starting structure and from a learned potential's guess. Those two relaxations were in r²SCAN, from whose result r²SCAN0 went on.", "Formation energy: −2.058 eV per atom, from bcc Ba (space group Im-3m), fcc Cu (space group Fm-3m), trigonal Te (space group P3_121) and O₂ molecules.", "Magnetism: antiferromagnetic, with no net moment. Spins are opposed in all of the Cu–Cu pairs at 5.22 Å and in none at 5.33 Å. The spins form alternating (1 0 −2) layers, 3.7 Å apart. The moments within atomic spheres, whose radii are about 0.4 of each atom's shortest bond and so grow with it, are Cu ±0.79, O6 ±0.06, O2 ±0.06 μB. r²SCAN searched the magnetic orders from 13 collinear starts, and its best with opposed spins was then relaxed in r²SCAN0, as were parallel spins. In r²SCAN0 it lies 4.9 meV per Cu below them. In r²SCAN itself, the best order with opposed spins lies 10.1 meV per Cu below parallel spins.", "r²SCAN had relaxed the crystal to 14.23 Å³ per atom.", "Band gap (r²SCAN0): 4.93 eV, indirect. The least direct gap is 5.01 eV. That is in the zone of the magnetic cell, which is twice as large as the crystal's primitive cell and folds its bands. On this structure r²SCAN's gap is 1.10 eV, and its least direct gap is 1.15 eV."]}, "run_times": {"this_calculation": ["r²SCAN single point, 3 runs (20 atoms): from 9 s (50 k-points, light settings) to 14 s (32 k-points, spin-polarised) on 4 vCPUs (AMD EPYC), summing to 37 s.", "r²SCAN single point, 30 runs (spin-polarised): from 5 s (20 atoms, 50 k-points, light settings) to 76 s (40 atoms, 96 k-points) on 16 vCPUs, summing to 9.5 min.", "r²SCAN relaxation, 3 runs (spin-polarised): from 14 s (20 atoms, 32 k-points, 6 steps) to 2.4 min (40 atoms, 96 k-points, 10 steps) on 16 vCPUs (AMD EPYC), summing to 3.0 min.", "r²SCAN0 single point, 2 runs (40 atoms, 12 k-points, spin-polarised): 88 to 96 s each on 32 vCPUs.", "PBEsol+U single point, 4 runs (40 atoms, 6 k-points, spin-polarised): 13 to 15 s each on 4 vCPUs (AMD EPYC), summing to 57 s.", "PBEsol+U search for the lowest filling of the orbitals, 2 runs (40 atoms, 6 k-points, spin-polarised, light settings): 19 to 22 s each on 4 vCPUs (AMD EPYC).", "r²SCAN0 single point, 2 runs (40 atoms, 12 k-points, spin-polarised): 5.7 to 6.3 min each on 32 vCPUs (AMD EPYC).", "r²SCAN0 relaxation, 2 runs (40 atoms, 12 k-points, spin-polarised): 3.4 min (7 steps) and 3.6 min (8 steps) on 32 vCPUs (AMD EPYC).", "r²SCAN single point with band energies, 3 runs (40 atoms, 84 k-points, spin-polarised): from 40 s (bands at 15 k-points) to 70 s (bands at 85 k-points) on 16 vCPUs (AMD EPYC), summing to 2.5 min.", "r²SCAN0 single point with band energies (40 atoms, 16 k-points, bands at 2 k-points, spin-polarised): 78 s on 32 vCPUs (AMD EPYC).", "Together these used 17 vCPU-hours."]}}